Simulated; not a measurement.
{"defect": "a dangling bond on Si, backed by two O and one Si", "passivant": "Br", "place": "1.4 Å into the amorphous SiO₂ from interface 1, strained Si₀.₇₅Ge₀.₂₅(110) under SiO₂", "stack": "SiO₂ on strained Si₀.₇₅Ge₀.₂₅(110)", "series": ["one dangling bond's passivants (at H123, a dangling bond on Si, backed by two O and one Si) in a stack of SiO₂ on strained Si₀.₇₅Ge₀.₂₅(110), by the passivant", "Br on the dangling bonds in a stack of SiO₂ on strained Si₀.₇₅Ge₀.₂₅(110)", "Br, at the dangling bond that H123 leaves in a stack of SiO₂ on Si(110), and in stacks of the same bonding, by the channel's share of Ge"], "model": "The clean cell has 231 atoms and is 10.9 × 11.5 Å in the plane. It repeats 19 Å of Si₀.₇₅Ge₀.₂₅ and 12 Å of amorphous SiO₂, with no vacuum. In the plane the Si₀.₇₅Ge₀.₂₅ has r²SCAN's lattice constant of Si (a = 5.444 Å). The alloy has its share of Ge in each plane, at random, but its atoms that bond to the film's anions are all Si, and so are those that bear H. Its band edges are those of a 16-atom cell, which in r²SCAN lay within 0.06 eV (about 10% of the gap) of the mean of six random 64-atom ones. The film is one small, fully bonded network of about 2.3 g/cm³, which stands in for the glass. The channel's atoms with one, two and three bonds to O number 10, 1 and 0 at interface 1, and 10, 0 and 0 at interface 2. The cell has the bonds of a model of SiO₂ on Si(110). That is one of 48 networks that were annealed by switching bonds under a model of springs, with six H atoms on chosen sorts of site. The learned potential PET-MAD relaxed the lowest, and r²SCAN chose among eight for a low energy, a clean gap, a small field in the channel and a usual density. The cell was aged until 47 anneals and pushes with PET-MAD proposed nothing that r²SCAN put 0.01 eV lower. r²SCAN then relaxed its atoms and its period. A real interface has many local structures, and this is only one.", "method": "Plane-wave PAW DFT in our DFT code, with waves that fade out about a cutoff of 510 eV and end at 561, the one k-point (¼, ¼, ¼) and 0.01 eV of Gaussian smearing. The meta-GGA r²SCAN and the screened hybrid HSE06 each relaxed all the atoms, at a fixed lattice. The learned potential PET-MAD, which knows no charge, relaxed 12 starts of the bare defect and 40 with the passivant, and proposed their forms. Rough neutral single points, and then the relaxed states' orbitals, suggested which charges could be stable with the Fermi level between about -1.6 and 2.5 eV on HSE06's scale below. No charge past ±4 was tried, nor past ±2 in a cell that differs from the clean one only by an O atom or an added H. r²SCAN relaxed the likeliest forms, and any that were built by rule, with the charge +1, 0 or −1 when bare and 0 with the passivant. In each charge that the passivated one held, it also relaxed any new form among the lowest two that another learned potential found from those forms and 32 or more distortions. For the passivated defect that search had two rounds, whose starts and forms are counted together, repeats included. The second had more and other distortions, and handed up to twice as many forms to r²SCAN. HSE06 relaxed the lowest of them, and further starts. Each charge's lowest state was then solved again with a free spin and a search for lower electronic states. A charge counts only if it stays at the defect, and its periodic images are removed by this study's own solution of Komsa and Pasquarello's model for layered dielectrics. The single points are only of the charges that HSE06 holds. So small a cell can't show a shallow level. A layer's band edges are calculated apart, in the same functional on a k-mesh, and lined up by the potential at its inner atoms. They are the bulk material's, and lack a thin layer's confinement, though a monolayer's are those of the lone sheet. A crystal's have r²SCAN's shift from spin–orbit coupling, which nothing else has, and a glass's lie in the tails of its bands. No energy has vibrations or temperature.", "known_errors": "Against 10 measured activation energies of H₂'s reaction with dangling bonds and of the H's loss, with zero-point terms, HSE06 was 0.35 eV off on average (16% of their size). That missed our marks, but beat predicting no change between like cases. The others' mean misses were: HISS 0.36 eV (17%), r²SCAN 0.39 eV (18%). At the Si and Ge of a channel, its barriers counted from H₂ in the gas were on average 0.33 eV too low (21%), and its energies to free an H atom 0.48 eV too high (18%). Some of the measured barriers count from H₂ dissolved in the oxide, which could move that first error by 0.1 eV (6%) either way. Those are all in Si, SiGe, SiC or SiO₂, and no other material's, passivant's or step's energy was checked. r²SCAN's anharmonic X–H stretches were on average 2.6% from 12 measured ones, some of them on free surfaces. That failed our check, as it did no better between like cases than predicting no change. Against 10 measured levels of dangling bonds at Si and SiC under SiO₂, HSE06 was 0.58 eV off on average (28% of the gap). That failed our check, as it did no better between like cases than predicting no change. On Si its +1/0 levels were on average 0.31 eV too low (28%), and its 0/−1 levels 0.13 eV too high (12%). On SiC those of a C adatom over a second-layer C, which may not be the measured centre, were 2.01 eV too high (62%). Against 46 measured levels of main-group defects in bulk crystals, placed in the middle of such stacks' channels, HSE06 gave a value for 43, and was 0.13 eV off on average (7% of the gap). That missed our marks, but beat predicting no change between like cases. Against 24 measured levels of transition metals placed likewise, HSE06 was 0.18 eV off on average (13% of the gap). That passed our check. Against 9 measured levels in insulators, which are less surely assigned, HSE06 gave a value for 7, and was 0.54 eV off on average (8% of the insulator's calculated gap), mostly too low. That missed our marks, but beat predicting no change between like cases. Against 36 measured valence offsets at insulators, HSE06 was 0.73 eV off on average (36% of their size), mostly too low. That missed our marks, but beat predicting no change between like cases. HSE06's isotropic hyperfine couplings were a median of 22% from 9 measured ones. That missed our marks, but beat predicting no change between like cases. A 4×4 k-mesh moved r²SCAN's formation energies of seven defects by up to 0.03 eV (about 1%) in a stack on Si that is 12 Å wide, and a Si vacancy's by 0.18 eV (about 5%) in one of 11 Å. The search for forms had one round unless the method says two, and it can miss a lower one, above all in a glass. After one round, a harder search put some charge over 0.1 eV lower in r²SCAN in 18 of 70 random defects, by 0.55 eV on average (19% of those formation energies) and up to 1.3. After two, a third round did so in 8 of 50 others, by 0.47 eV on average (23% of those formation energies) and up to 1.0. A state with fewer than two unpaired electrons had our DFT code's light search for lower electronic states, and its standard one lowered none of 180 such states. In 139 defects, VASP's r²SCAN levels on the same structures differed by 0.02 eV on average (0.8% of the first layer's HSE06 gap). In 73 cases drawn at random, a wider search from another seed found a passivated form over 0.1 eV lower in r²SCAN for 21, by up to 3.44 eV (74% of its binding energy). In 69 cases, VASP's r²SCAN binding energy on the same structures differed by 0.03 eV on average (0.5%).", "notes": ["The stack was built round an H atom at this site, so a larger passivant may have less room than one that was there as the insulator grew.", "In each charge the search preferred forms in which the passivant stays as a cap on that atom. One with other bonds can be lower.", "Bare: The defect may have further levels in its own layer's wider gap, since a charge whose orbital lies in the bands of Si₀.₇₅Ge₀.₂₅ can't be kept on it here.", "Bare: At a level outside the gap of Si₀.₇₅Ge₀.₂₅, one of the two charges would in time give its carrier to those bands. It stays at the defect here, since this thin cell's gap is wider or its own atoms hold it.", "With the passivant: No other charge was run, as no form had an orbital at the defect that could take one in that range. This cell can't show a shallow level.", "With the passivant: The defect may have further levels in its own layer's wider gap, since a charge whose orbital lies in the bands of Si₀.₇₅Ge₀.₂₅ can't be kept on it here."], "conventions": "Edges, levels and orbitals count from each functional's own valence edge of Si₀.₇₅Ge₀.₂₅, where that layer comes nearest to the bare defect. A built-in field makes that edge vary with depth, which moves any energy that changes the charge. A binding energy is what it takes to remove the passivant, and a reaction energy is negative where passivation gives energy off. An energy at an edge or at mid-gap has the Fermi level there in Si₀.₇₅Ge₀.₂₅, and each defect in its lowest held charge. Atoms keep their numbers in the clean stack, added ones follow those, and z runs across the layers. Each near atom is at its periodic image nearest the defect, so a bond may cross the cell's edge. An IAO charge is an atom's charge in our DFT code's intrinsic atomic orbitals.", "band_edges_eV": {"HSE06": {"Si₀.₇₅Ge₀.₂₅": {"valence": 0.0, "conduction": 0.9}, "amorphous SiO₂": {"valence": -3.81, "conduction": 3.66}}, "HISS": {"Si₀.₇₅Ge₀.₂₅": {"valence": 0.0, "conduction": 1.16}, "amorphous SiO₂": {"valence": -4.32, "conduction": 4.22}}, "TASK": {"Si₀.₇₅Ge₀.₂₅": {"valence": 0.0, "conduction": 0.82}, "amorphous SiO₂": {"valence": -3.56, "conduction": 4.94}}, "r²SCAN": {"Si₀.₇₅Ge₀.₂₅": {"valence": 0.0, "conduction": 0.55}, "amorphous SiO₂": {"valence": -3.21, "conduction": 3.16}}, "G₀W₀ from HSE06, in the bulk crystal, on HSE06's scale, with no like correction to the defect's levels": {"known_error": "G₀W₀'s edges aren't shown to be better than the hybrids'. It has no vertex terms or vibrations, its gap of Si is 1.41 eV, or 26% over the 1.12 measured at room temperature, and a start from r²SCAN made seven crystals' gaps 6 to 15% narrower.", "Si₀.₇₅Ge₀.₂₅": {"valence": -0.55, "conduction": 0.61}}}, "binding_energy_eV": {"against a free Br atom": {"with both in charge 0": {"HSE06": 3.14, "HISS": 3.23, "r²SCAN": 3.33}, "at the valence edge": {"HSE06": 2.79, "HISS": 2.74, "r²SCAN": 3.29}, "at mid-gap": {"HSE06": 3.14, "HISS": 3.23, "r²SCAN": 3.33}, "at the conduction edge": {"HSE06": 3.14, "HISS": 3.23, "r²SCAN": 3.33}}}, "reaction_energy_at_mid-gap_eV": {"exchanging atoms with Br₂ molecules": {"HSE06": -2.0, "HISS": -2.16, "r²SCAN": -2.19}, "from HBr, giving off 1/2 H₂": {"HSE06": -1.45, "HISS": -1.6, "r²SCAN": -1.65}}, "effect on the gap of Si₀.₇₅Ge₀.₂₅": {"bare, it has a deep level in the gap; with the passivant, it is neutral across the gap": ["HSE06", "HISS", "r²SCAN"]}, "lowest_held_charges_as_the_Fermi_level_rises_through_that_gap": {"bare": {"HSE06": ["+1", "0"], "HISS": ["+1", "0"], "TASK": ["0"], "r²SCAN": ["+1", "0"]}, "passivated": {"HSE06": ["0"], "HISS": ["0"], "r²SCAN": ["0"]}}, "charge_transition_levels_eV": {"bare": {"+1/0": {"HSE06": 0.35, "HISS": 0.49, "TASK": -0.01, "r²SCAN": 0.05}, "0/−1": {"HSE06": 1.23, "HISS": 1.6, "TASK": 1.16, "r²SCAN": 0.96}}, "passivated": "No deep level was found."}, "agreement_of_the_functionals": {"spread_of_the_binding_energy_at_mid-gap": "0.19 eV, or 6% of HSE06's binding energy", "all_give_the_reaction_with_the_elements_one_sign": true, "all_give_one_effect_on_the_gap": true}, "bare_at_mid-gap_in_HSE06": [{"charge": "0", "net_spin_moment_mu_B": 1, "atoms": [{"atom": "Si122", "bonds_angstrom": {"O228": 1.623, "O189": 1.63, "Si113": 2.337}, "bond_angles_degrees": [111.4, 112.2, 114.5], "iao_charge": 1.03, "iao_charge_in_the_clean_stack": 1.2}], "largest_move_of_a_host_atom_angstrom": {"within 5 Å": 0.04, "beyond": 0.02}, "hirshfeld_spins": {"Si122": 0.56, "Si113": 0.13}, "hyperfine_couplings_MHz": [{"atom": "Si122", "isotope": "Si-29", "isotropic": -709.2, "principal_values": [-823.1, -655.8, -648.6]}, {"atom": "Si113", "isotope": "Si-29", "isotropic": -157.4, "principal_values": [-186.9, -146.4, -138.8]}, {"atom": "O189", "isotope": "O-17", "isotropic": -50.6, "principal_values": [-64.8, -44.1, -42.9]}, {"atom": "O228", "isotope": "O-17", "isotropic": -46.8, "principal_values": [-63.7, -39.0, -37.7]}], "localised_orbitals": [{"eV": -0.23, "spin": "up", "filling": 1.0, "share_on_the_near_atoms": 0.67, "largest_shares": {"Si122": 0.37, "Si113": 0.14}}], "included_correction_for_periodic_images_eV": 0.0}], "passivated_in_HSE06": [{"charge": "0", "net_spin_moment_mu_B": 0, "atoms": [{"atom": "Br232", "bonds_angstrom": {"Si122": 2.198}, "iao_charge": -0.21}, {"atom": "Si122", "bonds_angstrom": {"O228": 1.608, "O189": 1.615, "Br232": 2.198, "Si113": 2.323}, "bond_angles_degrees": [100.0, 107.9, 108.9, 112.1, 113.2, 113.6], "iao_charge": 1.24, "iao_charge_in_the_clean_stack": 1.2}], "new_bonds_angstrom": {"Si122–Br232": 2.2}, "largest_move_of_a_host_atom_angstrom": {"within 5 Å": 0.89, "beyond": 0.26}, "included_correction_for_periodic_images_eV": 0.0, "near_atoms_angstrom": {"Br232": [-0.74, 0.41, 0.7], "Si122": [0.74, -0.41, -0.7], "O228": [1.91, 0.69, -0.54], "O189": [1.17, -1.87, -0.17], "Si113": [-0.16, -0.42, -2.84], "Si154": [2.1, 2.3, -0.61], "H129": [0.39, 1.08, 3.17], "O193": [-2.39, 1.76, -1.64], "O202": [-1.72, -2.29, 2.0], "O197": [1.01, 3.08, -1.5], "Si118": [-1.4, 1.59, -2.94], "O163": [-2.53, 0.4, 2.78], "Si157": [2.05, -3.14, -0.69], "Si130": [-2.81, -1.18, 2.49], "O175": [-3.89, -1.16, 1.27], "Si155": [-3.43, 2.48, -0.65], "O207": [-4.2, 1.32, 0.17], "O226": [3.28, -2.53, -1.51], "O177": [-2.74, 3.45, 0.44]}}], "run_times": ["r²SCAN relaxation in our DFT code, 8 runs (230 to 231 atoms): 51 to 164 s each on 16 vCPUs (AMD EPYC).", "search of the defect's forms with the learned potential PET-MAD, 3 runs (230 to 231 atoms): 263 to 406 s each on 16 vCPUs (AMD EPYC, Intel Xeon).", "r²SCAN single point with a search for lower states in our DFT code, 4 runs (230 to 231 atoms): 101 to 208 s each on 16 vCPUs (AMD EPYC).", "r²SCAN rough single points on the proposed forms in our DFT code, 3 runs (230 to 231 atoms): 65 to 157 s each on 16 vCPUs (AMD EPYC, Intel Xeon 6975P-C, Intel Xeon Platinum 8259CL).", "HSE06 relaxation in our DFT code (231 atoms): 279 s on 16 vCPUs (AMD EPYC).", "HSE06 single point with a search for lower states in our DFT code, 4 runs (230 to 231 atoms): 31 to 48 s each on one H200.", "HSE06 relaxation in our DFT code, 4 runs (230 atoms): 14 to 27 s each on one H200.", "HISS single point with a search for lower states in our DFT code, 4 runs (230 to 231 atoms): 48 to 81 s each on one H200.", "TASK single point with a search for lower states in our DFT code, 4 runs (230 to 231 atoms): 124 to 234 s each on 16 vCPUs (AMD EPYC).", "r²SCAN relaxation in our DFT code, 3 runs (231 atoms): 13 s each on one H100.", "relaxations with a learned potential, and not DFT, 2 runs (231 atoms): 6 to 17 s each on one shared H100.", "r²SCAN single point with a search for lower states in our DFT code (231 atoms): 15 s on one H100.", "HSE06 relaxation in our DFT code (231 atoms): 21 s on one H100.", "HSE06 single point with a search for lower states in our DFT code (231 atoms): 34 s on one H100.", "HISS single point with a search for lower states in our DFT code (231 atoms): 64 s on one H100."]}